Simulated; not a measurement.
{"formula": "Y5Te5S2", "space_group": "C2/m", "property": "electric field gradients and quadrupole couplings", "method": {"name": "r²SCAN+rVV10", "program": "dft", "known_error": "In our tests on 74 crystals, 83 quadrupole couplings of various elements lay typically 10% from the measured ones, and within 25% four times in five, though small ones can be far off."}, "notes": ["The gradients are for atoms at rest. Vzz is the tensor's principal value of largest size. A coupling is the size of eQVzz/h, for the isotope's tabulated quadrupole moment Q (Stone, IAEA, INDC(NDS)-0833, 2021). A site's number counts its element's sites in the structure's order.", "Spin–orbit coupling is left out, which can move the gradients at and beside Te. In our tests it moved some heavy elements' by next to nothing, and Bi's in Bi₂Se₃ by over half."], "caution": "Some of these results are doubtful; see the notes after them.", "structure": {"cell": {"a": 13.942, "b": 4.163, "c": 12.41, "beta": 105.97}, "sites": [["Y", "2a", 0, 0, 0], ["Y", "4i", 0.1058, 0, 0.3999], ["Y", "4i", 0.3245, 0, 0.198], ["Te", "2d", 0, 0.5, 0.5], ["Te", "4i", 0.249, 0, 0.6445], ["Te", "4i", 0.3356, 0, 0.9456], ["S", "4i", 0.0393, 0, 0.7936]], "relaxed_in": "r²SCAN+rVV10", "starting_structure": "a calculated one from the Alexandria database"}, "values": {"sites": {"Y1": {"Vzz_1e21_V_per_m2": -2.59, "asymmetry": 0.02}, "Y2": {"Vzz_1e21_V_per_m2": -1.96, "asymmetry": 0.12}, "Y3": {"Vzz_1e21_V_per_m2": 4.57, "asymmetry": 0.72}, "Te1": {"Vzz_1e21_V_per_m2": 5.18, "asymmetry": 0.26}, "Te2": {"Vzz_1e21_V_per_m2": -6.34, "asymmetry": 0.16}, "Te3": {"Vzz_1e21_V_per_m2": -3.6, "asymmetry": 0.94}, "S": {"Vzz_1e21_V_per_m2": -1.5, "asymmetry": 0.45, "Vzz_axis": "at 29° to its shortest bond (to Y)", "isotope": "33S", "quadrupole_coupling_size_MHz": 2.51, "highest_NQR_line_MHz": 1.3}}}, "ground_state": {"method": "r²SCAN+rVV10", "program": "dft", "energy_above_hull_meV_per_atom": 49, "magnetic_order": "none"}, "notes_on_the_results": {"notes": ["By Löwdin's projections, S's p orbital along the axis of Vzz holds 1.63 electrons, and the two across it 1.61 each on average. These counts move charge from anions to cations, so they compare only between sites with like neighbours, and to about 0.03 electron. In our tests an imbalance of under 0.2 electron followed the gradient poorly.", "At Y1, Y2, Y3, Te1, Te2 and Te3, a coarser mesh of k-points may change the gradient by up to a quarter, or by 0.04 × 10²¹ V/m² where it is small.", "Where the asymmetry is near 1, Vzz's sign and axis say little."]}, "run_times": {"this_property": ["r²SCAN+rVV10 single point with electric field gradients, 2 runs (12 atoms): 18 s (288 k-points) and 27 s (576 k-points) on 16 vCPUs.", "r²SCAN+rVV10 single point (12 atoms, 288 k-points): 38 s on 16 vCPUs (Intel Xeon).", "Together these used 22 vCPU-minutes."]}}